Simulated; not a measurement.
{"formula": "C3H7BaN3O3S3", "space_group": "P2_1/c", "property": "relaxed structure and formation energy", "method": {"name": "r²SCAN+rVV10", "program": "dft", "known_error": "On molecular and organic crystals with hydrogen in our tests, none with a Hubbard U, it put 14 formation energies 0.1 eV per atom below their measured enthalpies, and made volumes 5% too small, on average. Its competing phases and elements may have used any of our builds. Put on one zero, their energies agreed within 0.13 meV per atom in nine of ten, but about one magnetic run in fifty ended in another state."}, "notes": ["The hull is built from a list of measured and predicted phases of these elements, in the same method. Most of those were relaxed by a learned potential and then loosely by DFT, which in a few left the potential's cell as it was.", "The formation energy leaves out zero-point energy, which matters with so much hydrogen, and in our tests those of compounds rich in N–H bonds lay 0.06 to 0.19 eV per atom below their measured enthalpies.", "An organic compound can lie far above the hull and still keep, since its bonds change only over high barriers.", "The groups are judged by their atoms' distances, and leave out bonds to metals.", "A label such as C1 counts that element's sites, in the structure's order.", "The formation energy is relative to bcc Ba, graphite, O₂ molecules, N₂ molecules, H₂ molecules and orthorhombic S₈.", "Our list of phases has no other structure of this formula, so none was compared.", "The gap in r²SCAN+rVV10 is typically 20 to 30% too narrow, by our tests."], "structure": {"cell": {"a": 8.494, "b": 17.15, "c": 6.726, "beta": 93.37}, "sites": [["Ba", "4e", 0.0719, 0.1505, 0.4822], ["C", "4e", 0.2786, 0.5615, 0.8423], ["C", "4e", 0.4281, 0.6419, 0.0512], ["C", "4e", 0.4468, 0.0797, 0.6983], ["O", "4e", 0.0832, 0.7211, 0.6867], ["O", "4e", 0.1135, 0.6241, 0.3792], ["O", "4e", 0.2112, 0.2089, 0.1285], ["N", "4e", 0.2844, 0.6127, 0.9901], ["N", "4e", 0.4121, 0.5451, 0.7474], ["N", "4e", 0.4361, 0.1259, 0.5384], ["H", "4e", 0.0944, 0.6839, 0.5757], ["H", "4e", 0.1192, 0.5742, 0.4494], ["H", "4e", 0.1913, 0.7392, 0.72], ["H", "4e", 0.2215, 0.6355, 0.3419], ["H", "4e", 0.2161, 0.1668, 0.0313], ["H", "4e", 0.3245, 0.2148, 0.1719], ["H", "4e", 0.4024, 0.5086, 0.6265], ["S", "4e", 0.1072, 0.517, 0.7623], ["S", "4e", 0.2913, 0.0603, 0.8383], ["S", "4e", 0.4336, 0.7022, 0.2538]], "relaxed_in": "r²SCAN+rVV10", "before_relaxation": {"source": "a measured one from the Crystallography Open Database", "space_group": "P2_1/c", "cell": {"a": 8.526, "b": 17.237, "c": 6.796, "beta": 93.15}, "sites": [["Ba", "4e", 0.0721, 0.1498, 0.4872], ["C", "4e", 0.281, 0.5621, 0.843], ["C", "4e", 0.4316, 0.6433, 0.0458], ["C", "4e", 0.4441, 0.0802, 0.7008], ["O", "4e", 0.0825, 0.7206, 0.6789], ["O", "4e", 0.1135, 0.622, 0.3697], ["O", "4e", 0.2089, 0.2094, 0.135], ["N", "4e", 0.2877, 0.6134, 0.9882], ["N", "4e", 0.4143, 0.5455, 0.7487], ["N", "4e", 0.4331, 0.1266, 0.5434], ["H", "4e", 0.0931, 0.6893, 0.5908], ["H", "4e", 0.1447, 0.5719, 0.4096], ["H", "4e", 0.1745, 0.7368, 0.7051], ["H", "4e", 0.2045, 0.6248, 0.356], ["H", "4e", 0.2127, 0.1767, 0.0441], ["H", "4e", 0.3051, 0.216, 0.1672], ["H", "4e", 0.4094, 0.5114, 0.6521], ["S", "4e", 0.1104, 0.517, 0.7663], ["S", "4e", 0.2896, 0.0604, 0.84], ["S", "4e", 0.4362, 0.7046, 0.2428]]}}, "values": {"formation_energy_eV_per_atom": -0.735, "energy_above_hull_meV_per_atom": 86, "cohesive_energy_eV_per_atom": 4.43, "band_gap_eV": 2.88, "gap_is_direct": false, "least_direct_gap_eV": 2.94, "density_g_per_cm3": 2.49, "volume_Å3_per_atom": 12.23, "magnetic_order": "none", "covalent_groups_of_non_metals_per_formula_unit": {"C3HN3S3": 1, "H2O": 3}, "dimensions_of_bonding": 3, "is_polar": false, "nearest_neighbours_Å": {"O–H": 0.98, "N–H": 1.03, "C–N": 1.32, "C–S": 1.7, "Ba–O": 2.78}, "neighbours": {"Ba": "5 O at 2.78 to 2.92 Å, 2 N at 3.11 and 3.12 Å and 3 S (1 at 3.25, 1 at 3.29 and 1 at 3.33 Å)", "C1, C2 and C3": "2 N at 1.32 to 1.37 Å (119 to 124° apart) and 1 S at 1.70 to 1.71 Å", "O1 and O3": "2 H at 0.98 to 0.99 Å (101 to 104° apart) and 2 Ba at 2.78 to 2.92 Å (Ba–O–Ba 113 to 115°)", "O2": "2 H at 0.98 Å (106° apart) and 1 Ba at 2.85 Å", "N1 and N3": "2 C at 1.32 to 1.36 Å (117 to 118° apart) and 1 Ba at 3.11 to 3.12 Å", "N2": "1 H at 1.03 Å and 2 C at 1.36 and 1.37 Å (C–N–C 122°)", "H1": "1 O at 0.99 Å, facing 1 O at 1.69 Å (O–H···O 177°)", "H2, H3 and H5": "1 O at 0.98 Å, facing 1 S at 2.29 to 2.35 Å (O–H···S 143 to 170°)", "H4 and H6": "1 O at 0.98 to 0.99 Å, facing 1 S at 2.10 to 2.24 Å (O–H···S 161 to 168°)", "H7": "1 N at 1.03 Å, facing 1 S at 2.41 Å (N–H···S 161°)", "S1": "1 C at 1.70 Å and 2 Ba at 3.25 and 3.29 Å", "S2": "1 C at 1.70 Å and 1 Ba at 3.33 Å", "S3": "1 C at 1.71 Å"}, "shortest_distances_of_other_pairs_Å": {"Ba–C": 3.61}, "lowest_mixture_of_other_formulas": [{"formula": "(NH4)2S", "space_group": "Fm-3m", "share_of_atoms": 0.252, "formation_energy_eV_per_atom": -0.377, "structure_is_from": "OQMD"}, {"formula": "BaSO4", "space_group": "Pnma", "share_of_atoms": 0.225, "formation_energy_eV_per_atom": -2.515, "structure_is_from": "the Materials Project"}, {"formula": "C3H6N6", "space_group": "P2_1/c", "share_of_atoms": 0.208, "formation_energy_eV_per_atom": -0.23}, {"formula": "(NH4)2S5", "space_group": "P2_1/c", "share_of_atoms": 0.156, "formation_energy_eV_per_atom": -0.3, "structure_is_from": "the Materials Project"}, {"formula": "C", "share_of_atoms": 0.108}, {"formula": "BaS3", "space_group": "P-42_1m", "share_of_atoms": 0.05, "formation_energy_eV_per_atom": -1.321, "structure_is_from": "the Materials Project"}], "energy_above_that_mixture_meV_per_atom": 86}, "measured": ["Measured at 173 K: a = 8.526 Å, b = 17.237 Å, c = 6.796 Å and β = 93.15° (Henke et al., Inorganic Chemistry, 2001; COD 4320119). The relaxed volume is 1.9% smaller. In the measured cell, the relaxed fractional coordinates put every atom but H within 0.09 Å of its measured place, and every H within 0.36 Å. A measured place of H is often rough, above all where it was found with X-rays, which hardly see H and put it too near the atom that it is bonded to.", "Measured: volume 12.47 Å³/atom (173 K, diffraction)."], "notes_on_the_results": {"notes": ["DFT reaches this structure both by itself and after a learned potential has taken the relaxation's first steps. No distortion of lower symmetry was looked for, except any that an order of spins or orbitals brings, so the crystal may be unstable against one.", "Through its 5 O, 2 N and 3 S, Ba shares edges with 3 Ba and 2 C, and corners with 3 C. Through its 2 N and 1 S, C1 shares an edge with 1 Ba, and corners with 1 Ba and 2 C (C–N–C 118 to 122°). Through its 2 N and 1 S, C2 shares corners with 2 Ba and 2 C (C–N–C 117 to 118°). Through its 2 N and 1 S, C3 shares an edge with 1 Ba, and corners with 2 C (C–N–C 117 to 122°).", "The relaxed crystal is itself among the listed phases, and the Materials Project or the COD lists a sample in its space group.", "No moments survive from a start with parallel spins.", "The band gap is indirect, from Γ to a point near k = (0.46, 0, 0.24). The least direct gap lies at Γ. Here k is in the reciprocal axes of the conventional cell."]}, "run_times": {"relaxation_and_ground_state": ["The learned potential PET-MAD, first guess at the structure, which DFT may not use (80 atoms): 20 s on 4 vCPUs (Intel Xeon).", "r²SCAN+rVV10 single point, 3 runs (80 atoms): from 22 s to 27 s (both of those: 12 k-points, spin-polarised) on 16 vCPUs (AMD EPYC), summing to 71 s.", "r²SCAN+rVV10 relaxation, 2 runs (80 atoms, 9 steps): 21 s (12 k-points) and 30 s (8 k-points) on 16 vCPUs (AMD EPYC).", "r²SCAN+rVV10 single point with band energies, 3 runs (80 atoms, 12 k-points): from 18 s (bands at 10 k-points) to 31 s (bands at 35 k-points) on 16 vCPUs (AMD EPYC), summing to 70 s.", "Together these used 53 vCPU-minutes."]}}